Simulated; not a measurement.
{"formula": "SrNiF4", "space_group": "Cmcm", "property": "magnetic ground state among collinear orders", "method": {"name": "r²SCAN+U (U = 2.4 eV on Ni)", "program": "dft", "known_error": "On oxides and halides with a U in our tests, it told rightly whether a magnet has a net moment or is an antiferromagnet in 158 of 184, missed measured ordered moments by 0.3 μB on average, and gave an order to 10 of 11 that really have none. Its competing phases and elements may have used any of our builds. Put on one zero, their energies agreed within 0.13 meV per atom in nine of ten, but about one magnetic run in fifty ended in another state."}, "notes": ["The moments are spins alone, and a site's is that within a sphere whose radius is about 0.4 of its atom's shortest bond.", "In our tests on five chlorides and bromides, the gap in r²SCAN with a U was up to 1.5 eV too narrow. We have tested no fluoride, whose gap may be several eV too narrow."], "caution": "Some of these results are doubtful; see the notes after them.", "structure": {"cell": {"a": 4.079, "b": 14.612, "c": 5.508}, "sites": [["Sr", "4c", 0, 0.3381, 0.25], ["Ni", "4c", 0, 0.094, 0.25], ["F", "4a", 0, 0, 0], ["F", "4c", 0, 0.6021, 0.25], ["F", "8f", 0, 0.19, 0.5039]], "relaxed_in": "r²SCAN+U (U = 2.4 eV on Ni)", "starting_structure": "a calculated one from the Alexandria database"}, "values": {"magnetic_order": "antiferromagnetic", "kind_of_order_is_decided_in_this_method": true, "net_moment_μB_per_formula_unit": 0.0, "site_moments_μB": {"Ni": [1.72, -1.72]}, "list_of_orders": [{"order": "the ground state's order (spins opposed in all of the Ni–Ni pairs at 3.89 Å, all at 4.08 Å and half at 5.70 Å)", "energy_meV_per_magnetic_atom": -52}, {"order": "spins opposed in half of the Ni–Ni pairs at 3.89 Å, all at 4.08 Å and half at 5.70 Å", "energy_meV_per_magnetic_atom": -38}, {"order": "spins opposed in all of the Ni–Ni pairs at 3.89 Å, none at 4.08 Å and none at 5.70 Å", "energy_meV_per_magnetic_atom": -30}, {"order": "spins opposed in all of the Ni–Ni pairs at 3.89 Å, none at 4.08 Å and all at 5.70 Å", "energy_meV_per_magnetic_atom": -30}, {"order": "parallel spins", "energy_meV_per_magnetic_atom": 0}]}, "ground_state": {"method": "r²SCAN+U", "program": "dft", "energy_above_hull_meV_per_atom": 54}, "notes_on_the_results": {"notes": ["By their coarse meshes of k-points, the list's energies can be several meV off.", "Another structure of this formula, one from the Materials Project in space group Cmc2_1, lies 40 meV per atom below the crystal.", "Spins are opposed in all of the Ni–Ni pairs at 3.89 Å and in all at 4.08 Å. The spins form alternating (112) layers, 2.3 Å apart. The pairs that F bridges at over 140° are Ni–F–Ni at 3.89 Å (180°) and 4.08 Å (173°), all opposed.", "This is the lowest state found from nine collinear starts. The list's distances and energies, per Ni, are from rougher runs with fewer k-points, on the structure relaxed from parallel spins. With the full k-points, and relaxed only where that promised a gain, this state lies 52 meV per Ni below parallel spins. Relaxing this order promised next to no gain, so its structure is the one to which the parallel start relaxed. The list leaves out further states, from −23 up."]}}